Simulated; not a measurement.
{"formula": "K3Ca2IrO6", "space_group": "C2/m", "property": "effective masses", "method": {"name": "r²SCAN without spin–orbit coupling or phonons, as the bare bands' conductivity masses, averaged over each edge's carriers at 300 K", "program": "The DFT code and BoltzTraP2 26.3.1"}, "notes": ["A carrier's mass is the harmonic mean over directions.", "The distance to the next band is the least at one k-point, among the states within 0.1 eV of the edge.", "Spin–orbit coupling on its heavy atoms can change the masses markedly.", "The moments are held in their order, which a real crystal may have lost at 300 K. Another order, even of nearly the same energy, can halve or double a heavy mass.", "Values are capped at 50 mₑ. A heavier mass is only rough, and the interpolation's noise can make it far too light.", "The remaining notes are on the crystal's structure and ground state.", "The ground state's two gaps alone don't show whether spin–orbit coupling has inverted the bands.", "With spin–orbit coupling a gap in r²SCAN is usually too narrow, unless the bands are inverted, so it needn't be nearer the real one than the gap without.", "The magnetic orders were compared without spin–orbit coupling, which is strong on Ir, and can change which is lowest.", "r²SCAN can choose the wrong magnetic order, or give one to a crystal that really has none."], "caution": "Some of these results are doubtful; see the notes after them.", "values": {"electron_mass_mₑ": 8.9, "electron_masses_by_direction_mₑ": {"along a": 3.3, "along b": 31, "normal to the ab plane": "over 50"}, "electron_density_of_states_mass_mₑ": 16, "effective_density_of_conduction_states_at_300_K_per_cm3": 1.6e+21, "distance_to_the_next_conduction_band_of_its_spin_eV": 0.0, "hole_mass_mₑ": 15, "hole_masses_by_direction_mₑ": {"along b": 8.3, "at 2° from the normal to the bc plane": 16, "at 2° from c": "over 50"}, "hole_density_of_states_mass_mₑ": 16, "effective_density_of_valence_states_at_300_K_per_cm3": 1.6e+21, "distance_to_the_next_valence_band_of_its_spin_eV": 0.29}, "structure": {"cell": {"a": 5.772, "b": 10.082, "c": 6.361, "beta": 107.71}, "sites": [["K", "2a", 0, 0, 0], ["K", "4g", 0, 0.3303, 0], ["Ca", "4h", 0, 0.1689, 0.5], ["Ir", "2d", 0, 0.5, 0.5], ["O", "4i", 0.2796, 0, 0.6812], ["O", "8j", 0.2107, 0.3524, 0.6876]], "relaxed_in": "r²SCAN", "starting_structure": "a calculated one from the Alexandria database"}, "ground_state": {"method": "r²SCAN", "program": "dft", "energy_above_hull_meV_per_atom": 24, "magnetic_order": "antiferromagnetic"}, "notes_on_the_results": {"notes": ["Electrons: 3.28 mₑ along a, 30.8 along b and 1400 normal to the ab plane, with a harmonic mean of 8.88. Their density-of-states mass, with all bands and valleys, is 15.6 mₑ. At the edge's own wavevector, the next band of its spin lies 0.16 eV higher. Among the states within 0.1 eV of the edge, that vertical distance falls to zero.", "Holes: 8.32 mₑ along b, 16.4 at 2° from the normal to the bc plane and 62 at 2° from c, with a harmonic mean of 15.2. Their density-of-states mass, with all bands and valleys, is 16.1 mₑ. At the edge's own wavevector, the next band of its spin lies 0.43 eV lower. Among the states within 0.1 eV of the edge, that vertical distance falls to about 0.29 eV.", "HSE06 puts a band edge in another valley, so the masses may differ from these.", "The gap of these bands, 0.45 eV, is well under HSE06's, 1.72, but HSE06 can overstate the gaps of such compounds, so either may be the nearer.", "The real crystal may be a metal, without these band edges.", "The magnetic cell is twice as large as the crystal's primitive cell. That folds the bands, so the next band can be the same one, brought from another wavevector.", "The remaining notes are on the crystal's structure and ground state.", "Without a U, the gap in r²SCAN of a compound with moments on an open d shell can be several times too narrow.", "By the formula's charges, its Ir has four 5d electrons, and in an octahedron spin–orbit coupling usually leaves such an ion with no moment (J = 0). So the real crystal may well have no moments on Ir, and no order of them. In our tests K₂OsBr₆ and Ba₂YIrO₆ kept their moments even with the coupling, though both are really non-magnetic (Warzanowski et al., doi:10.1103/PhysRevB.108.125120, 2023; and Hammerath et al., arXiv:1707.06027, 2017)."], "on_the_method": {"known_error": "We have no test on magnets or on bands as narrow as its electrons' and holes', whose masses depend strongly on the functional, and whose real carriers often hop as small polarons."}}, "run_times": {"this_property": ["r²SCAN single point with band energies, 6 runs (24 atoms, 120 k-points, spin-polarised): from 19 s (bands at 2 k-points) to 1.8 min (bands at 320 k-points) on 16 vCPUs, summing to 5.2 min.", "BoltzTraP2, band interpolation and Boltzmann transport (24 atoms, 8 bands, 439 irreducible k-points): 4 s on 4 vCPUs (AMD EPYC).", "Together these used 84 vCPU-minutes."]}}